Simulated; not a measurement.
{"formula": "Y4Se7", "space_group": "P-42m", "property": "plasma frequency and Fermi velocity", "method": {"name": "r²SCAN", "program": "The DFT code and BoltzTraP2 26.3.1", "known_error": "In our tests on 28 metals, its plasma frequencies missed the measured ones by 13% in the median and were mostly too high, most of all in the magnets Fe and FeSn, at 1.7 and 2.6 times the measured."}, "notes": ["BoltzTraP2 interpolated the bands from 205 irreducible k-points. The sums over the Fermi surface are at 300 K, without spin–orbit coupling. The plasma frequency is Drude's, unscreened. All electrons are taken to have one mean free path λ, which isn't calculated. Correlations that make electrons heavier are left out."], "values": {"plasma_frequency_eV": 4.02, "rms_fermi_velocity_1e5_m_per_s": 11.5, "resistivity_times_mean_free_path_1e-16_ohm_m2": 37.3, "lowest_plasma_frequency_eV": 0.74, "highest_plasma_frequency_eV": 4.9, "resistivity_times_mean_free_path_along_best_axis_1e-16_ohm_m2": 25.5, "resistivity_times_mean_free_path_along_worst_axis_1e-16_ohm_m2": 482}, "structure": {"cell": {"a": 5.672, "c": 8.248}, "sites": [["Y", "4n", 0.245, 0.245, 0.2711], ["Se", "1a", 0, 0, 0], ["Se", "2e", 0.5, 0, 0], ["Se", "4n", 0.2536, 0.2536, 0.6333]], "relaxed_in": "r²SCAN", "starting_structure": "a calculated one, made by putting other elements into a structure from the Materials Project or the Crystallography Open Database and relaxing it with the learned potential PET-OMat"}, "ground_state": {"method": "r²SCAN", "program": "dft", "energy_above_hull_meV_per_atom": 42, "magnetic_order": "none"}, "notes_on_the_results": {"notes": ["The plasma frequency is 4.90 eV in the ab plane and 0.74 along c, with a root mean square of 4.02. On their own k-mesh, these sums have 0.11 states per eV and atom at the Fermi level.", "The resistivity times λ is 25.5 × 10⁻¹⁶ Ω m² in the ab plane and 482 along c, with a harmonic mean of 37.3."]}, "run_times": {"this_property": ["r²SCAN single point with band energies (11 atoms, 245 k-points, bands at 39 k-points): 22 s on 4 vCPUs (AMD EPYC).", "r²SCAN single point with band energies, 4 runs (11 atoms, 245 k-points): from 13 s (bands at 90 k-points) to 41 s (bands at 320 k-points) on 16 vCPUs (AMD EPYC), summing to 1.9 min.", "BoltzTraP2, band interpolation and Boltzmann transport, 3 runs (11 atoms, 2 bands): from 5 s (39 irreducible k-points) to 5 s (205 irreducible k-points) on 4 vCPUs (AMD EPYC), summing to 15 s.", "Together these used 33 vCPU-minutes."]}}